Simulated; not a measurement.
{"formula": "Mg2InWO6", "space_group": "P1", "property": "band gap", "method": {"name": "HSE06, without phonons or spin–orbit coupling", "program": "dft", "known_error": "In our one test on a magnet of a 4d or 5d metal HSE06's gap was about 2 eV wider than the measured one, and in 44 magnetic insulators of 3d metals it missed by 0.7 eV on average."}, "notes": ["Those differ slightly, which adds to the error of any difference between the runs, and can by itself fail a check.", "The least direct gap is taken within one spin.", "HSE06's band edges were sought on its k-mesh, at points where the ground state's bands lie at or near their edges, and where its own levels pointed to a narrower gap. So a place that symmetry doesn't fix is usually taken from those bands, and is only rough.", "Spin–orbit coupling, which is left out, may change this gap.", "An atomic sphere holds only a third to three quarters of a 4d or 5d ion's spin.", "Coordinates of k are in the reciprocal axes of the conventional cell.", "The remaining notes are on the crystal's structure and ground state.", "The gap in r²SCAN+U may be too narrow, but a U on Mo or W can also open a gap in a crystal that is really a metal.", "The magnetic orders were compared without spin–orbit coupling, which is strong on W, and can change which is lowest.", "r²SCAN+U can choose the wrong magnetic order, or give one to a crystal that really has none.", "A U can give moments to a compound with one d electron that really has none, as it does the metal SrVO₃, and VO₂, whose ions really pair."], "caution": "Some of these results are doubtful; see the notes after them.", "structure": {"cell": {"a": 5.197, "b": 5.23, "c": 5.577, "alpha": 62.21, "beta": 62.53, "gamma": 60.97}, "sites": [["Mg", "1a", 0, 0, 0], ["Mg", "1a", 0.5013, 0.4847, 0.5068], ["In", "1a", 0.2922, 0.2778, 0.1439], ["W", "1a", 0.7945, 0.7934, 0.6183], ["O", "1a", 0.0532, 0.706, 0.8118], ["O", "1a", 0.1832, 0.5998, 0.3284], ["O", "1a", 0.4066, 0.0739, 0.8097], ["O", "1a", 0.6056, 0.8716, 0.3378], ["O", "1a", 0.6928, 0.4071, 0.8166], ["O", "1a", 0.8797, 0.1851, 0.3257]], "relaxed_in": "r²SCAN+U (U = 3 eV on W)", "starting_structure": "a calculated one from the Alexandria database"}, "values": {"band_gap_eV": 1.34, "gap_type": "indirect", "valence_top_at": "near k = (0.01, 0.17, −0.43)", "conduction_bottom_at": "zone-boundary point k = (0.5, 0, 0.5)", "least_direct_gap_eV": 1.42, "least_direct_gap_at": "zone-boundary point k = (0.5, 0, 0.5)", "band_gap_with_spin_orbit_eV": null, "sizes_of_the_largest_moments_within_atomic_spheres_μB": {"W": 0.4}}, "ground_state": {"method": "r²SCAN+U", "program": "dft", "energy_above_hull_meV_per_atom": 60, "band_gap_eV": 1.45, "band_gap_with_spin_orbit_eV": 1.42, "magnetic_order": "ferromagnetic"}, "notes_on_the_results": {"notes": ["Both edges belong to the majority spin.", "HSE06 can hold up moments and open a false gap in a compound of a 4d or 5d metal that is really a metal, as many ruthenates and molybdates are.", "HSE06 with spin–orbit coupling isn't set up here for magnets. The change that the coupling makes in r²SCAN+U would leave a gap of 1.31 eV, but what it does to this partly filled shell there needn't hold in HSE06.", "The remaining notes are on the crystal's structure and ground state.", "The lowest calculated mixture of competing phases rests on the fitted energy of W, with which that metal's compounds are usually off by 0.1 eV for each of its atoms, and seldom by over 0.3. Alloys and other metal-rich compounds of W are left out in r²SCAN+U, and one of them might lower the mixture."]}, "run_times": {"this_property": ["HSE06 single point with band energies (10 atoms, 4×4×4 k-mesh, bands at 2 k-points, spin-polarised): 39 s on 16 vCPUs (AMD EPYC).", "PBEsol+U single point, 2 runs (10 atoms, 3×3×3 k-mesh, spin-polarised): 8 s each on 4 vCPUs (AMD EPYC).", "PBEsol+U search for the lowest filling of the orbitals (10 atoms, 3×3×3 k-mesh, spin-polarised, light settings): 32 s on 4 vCPUs (AMD EPYC).", "HSE06 single point with band energies (10 atoms, 4×4×4 k-mesh, bands at 2 k-points, spin-polarised): 93 s on 16 vCPUs (AMD EPYC).", "Together these used 38 vCPU-minutes."]}}